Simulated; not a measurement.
{"formula": "Zr4Pd2O", "space_group": "Fd-3m", "property": "surface energy and work function", "of": {"face": "(1 0 0)", "terminations": ["Zr, with 2 Pd at 0.28 Å beneath it as cut", "4 Zr, with Zr at 0.86 Å beneath it as cut"]}, "method": {"name": "r²SCAN on a slab", "program": "dft", "known_error": "In our r²SCAN tests on four faces of Fe and Ni, work functions were 0.25 to 1.0 eV too low, and Fe's mean surface energy matched measurement; other magnets' are untested."}, "notes": ["The slab was started in the crystal's magnetic order, and no other was tried at the face.", "The surface stress is rough: in our test on one face of a metal, it went from 0.8 to 1.9 N/m with the mesh and the thickness.", "The cut breaks 25.6 Zr–Zr (3.21 to 3.35 Å), 20.5 Zr–Pd (2.76 to 3.27 Å), 5.1 Pd–Pd (3.20 Å) and 5.1 Zr–O (2.32 Å) bonds per nm², for the two new faces together.", "The slab's two sides differ, so its energy and stress are their means, and any pair of numbers is in the order of the terminations.", "The slab is bare and stoichiometric. A learned potential (PET-OMat) chose its cut and starting positions, from which r²SCAN relaxed it, with its middle held. A reconstruction may have been missed, and no other thickness was tried."], "caution": "The crystal's structure or ground state is in some doubt; see the notes after the results.", "structure": {"origin_choice": 2, "cell": {"a": 12.502}, "sites": [["Zr", "16c", 0, 0, 0], ["Zr", "48f", 0.4435, 0.125, 0.125], ["Pd", "32e", 0.2156, 0.2156, 0.2156], ["O", "16d", 0.5, 0.5, 0.5]], "relaxed_in": "r²SCAN", "starting_structure": "a measured one from the Crystallography Open Database", "slab": {"atoms": 56, "thickness_A": 12.5, "surface_cell": {"a": 8.84, "b": 8.84, "gamma": 90.0}}}, "values": {"mean_surface_energy_J_per_m2": 1.87, "work_function_eV": [3.53, 3.52], "mean_tensile_surface_stress_averaged_over_directions_N_per_m": 1.8, "outer_atoms_move_out_from_slab_middle_A": [{"Zr": -0.28}, {"Zr": -0.15}]}, "ground_state": {"method": "r²SCAN", "program": "dft", "energy_above_hull_meV_per_atom": 3, "magnetic_order": "ferromagnetic", "kind_of_order_is_decided_in_this_method": false}, "notes_on_the_results": {"notes": ["Another cut of this face gives 1.97 J/m², as the mean of its two sides.", "The remaining notes are on the crystal's structure and ground state.", "The magnetic order is undecided, since the lowest states are too close to rank with confidence. DFT often gives a metal weak moments that the real one lacks, so this one's may not be real."]}, "run_times": {"this_property": ["The learned potential PET-OMat, first guess at the structure, which DFT may not use (28 atoms): 11 s on 4 vCPUs (Intel Xeon).", "The learned potential PET-OMat, screening and relaxations of candidate slabs, 3 runs (at most 96 atoms): from 67 s to 1.7 min (both of those: 1 face) on 16 vCPUs, summing to 4.1 min.", "r²SCAN relaxation in a fixed cell (56 atoms, 25 k-points, spin-polarised, cell with vacuum, 6 steps): 5.5 min on 16 vCPUs (AMD EPYC).", "r²SCAN relaxation in a fixed cell (56 atoms, 25 k-points, spin-polarised, cell with vacuum, 6 steps): 10 s on one H100 GPU.", "r²SCAN single point, 5 runs (spin-polarised): from 2.0 min (28 atoms, 441 k-points) to 4.3 min (28 atoms, 525 k-points) on 16 vCPUs, summing to 19 min.", "r²SCAN relaxation in a fixed cell, 4 runs (spin-polarised, cell with vacuum): from 7.3 min (56 atoms, 25 k-points, 7 steps) to 19 min (56 atoms, 25 k-points, 11 steps) on 16 vCPUs (AMD EPYC), summing to 54 min.", "r²SCAN single point, 4 runs (spin-polarised, cell with vacuum): from 5.3 min (56 atoms, 49 k-points) to 35 min (84 atoms, 35 k-points) on 16 vCPUs (AMD EPYC), summing to 60 min.", "Together these used 38 vCPU-hours and 10 s of an H100.", "These runs were for 6 cuts of its faces together."]}}